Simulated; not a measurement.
{"formula": "Pd7ZnAs2", "space_group": "I4/mmm", "property": "orbital make-up of the electronic states", "method": {"name": "r²SCAN, with Löwdin's projections of the states", "program": "our DFT code", "known_error": "In our tests on 61 crystals, our DFT code and VASP agreed within 0.05 eV on a centre and 1 point on a share nine times in ten, but another choice of orbitals often changes a share by 10 to 60% of itself, and typically moves a centre by 0.1 eV, or by 0.3 for an early metal's d and 0.7 for a metal's p."}, "notes": ["Our DFT code projects the states on free atoms' orbitals, made orthogonal by Löwdin's method, and our own script averages over energy, so counts and shares are approximate.", "A shell's centre is the mean energy of the middle 80% of its filled states, over all its element's atoms, and its marks are the means around their 10% and 90% points. Its count includes its share of the bonds, so a formally empty shell has one too.", "In our tests against measurement (in arXiv:1505.05245 and arXiv:2007.11150), r²SCAN put the d states of Zn and Cd 1.6 to 3.2 eV too high.", "Energies are from the Fermi level, and states are counted down to −12 eV, or −17 for Zn 3d, As 4s and As 4p. A shell may have gaps between its marks, so its centre is a mean and needn't be a level. Weight in a distant band can pull a mark far out, and the centre too.", "Densities of states are of both spins, and are converged to about 5%, except beside narrow peaks and in dips. Those at the Fermi level are averaged over about 0.1 eV, so beside a steep edge they take in its tail.", "The rest of the states lies in shells that aren't named, such as most elements' outer s, or in no orbital, as between the atoms. Most metals' empty p shells aren't projected on, so their neighbours' counts and shares take in part of that weight."], "structure": {"cell": {"a": 3.986, "c": 19.913}, "sites": [["Pd", "2a", 0, 0, 0], ["Pd", "4d", 0, 0.5, 0.25], ["Pd", "8g", 0, 0.5, 0.0959], ["Zn", "2b", 0, 0, 0.5], ["As", "4e", 0, 0, 0.169]], "relaxed_in": "r²SCAN", "starting_structure": "a calculated one from the Alexandria database"}, "values": {"filled_shells": {"Pd 4d": {"electrons_per_atom": 9.3, "centre_eV": -3.09, "lower_mark_eV": -5.3, "upper_mark_eV": -1.3}, "Zn 3d": {"electrons_per_atom": 10.0, "centre_eV": -6.94, "lower_mark_eV": -7.0, "upper_mark_eV": -6.4}, "As 4s": {"electrons_per_atom": 1.6, "centre_eV": -12.26, "lower_mark_eV": -13.1, "upper_mark_eV": -4.8}, "As 4p": {"electrons_per_atom": 3.5, "centre_eV": -4.96, "lower_mark_eV": -6.6, "upper_mark_eV": -0.9}}, "states_at_the_fermi_level_per_eV_per_atom": 0.35, "mean_states_per_eV_per_atom_in_ranges_from_the_fermi_level": {"−1.5 to 0 eV": 0.66, "−0.3 to 0 eV": 0.4, "0 to 0.3 eV": 0.41, "0 to 1.5 eV": 0.36}, "shares_at_the_fermi_level_percent": {"Pd 4d": 49, "As 4p": 27, "As 4s": 3, "the rest": 20}, "states_at_the_fermi_level_per_eV_per_atom_of_its_element": {"Pd 4d": 0.25, "Zn 3d": 0.011, "As 4s": 0.054, "As 4p": 0.48}}, "ground_state": {"method": "r²SCAN", "program": "our DFT code", "energy_above_hull_meV_per_atom": 18, "magnetic_order": "none"}, "notes_on_the_results": {"notes": ["Within 1.5 eV of the Fermi level the density of states, per eV and atom and averaged over about 0.1 eV, is highest (1.32) at the lower end of that range. Within 1.5 eV of the Fermi level it is lowest (0.29) at +0.90 eV."]}, "run_times": {"this_property": ["Our DFT code, r²SCAN single point with density of states (10 atoms, 9×9×9 k-mesh, 17×17×17 k-mesh for the density of states): 35 s on 16 vCPUs (AMD EPYC)."]}}